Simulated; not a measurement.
{"formula": "TlCaCdBr5", "space_group": "C2/c", "property": "electric field gradients and quadrupole couplings", "method": {"name": "r²SCAN+rVV10", "program": "dft", "known_error": "In our tests on 74 crystals, 83 quadrupole couplings of various elements lay typically 10% from the measured ones, and within 25% four times in five, though small ones can be far off."}, "notes": ["The gradients are for atoms at rest. Vzz is the tensor's principal value of largest size. A coupling is the size of eQVzz/h, for the isotope's tabulated quadrupole moment Q (Stone, IAEA, INDC(NDS)-0833, 2021). A site's number counts its element's sites in the structure's order.", "Spin–orbit coupling is left out, which can move the gradients at and beside Tl. In our tests it moved some heavy elements' by next to nothing, and Bi's in Bi₂Se₃ by over half.", "We haven't compared a gradient at Tl with measurement, so the known error doesn't cover it.", "The remaining notes are on the crystal's structure and ground state.", "Without spin–orbit coupling, the gap in r²SCAN+rVV10 of a halide of Tl or Pb is typically about 10% too narrow.", "With spin–orbit coupling a gap in r²SCAN+rVV10 is usually too narrow, so it needn't be nearer the real one than the gap without."], "values": {"sites": {"Tl": {"Vzz_1e21_V_per_m2": 13.5, "asymmetry": 0.0}, "Ca": {"Vzz_1e21_V_per_m2": -2.07, "asymmetry": 0.12, "isotope": "43Ca", "quadrupole_coupling_size_MHz": 2.04, "highest_NQR_line_MHz": 0.437}, "Cd": {"Vzz_1e21_V_per_m2": -4.09, "asymmetry": 0.36}, "Br1": {"Vzz_1e21_V_per_m2": -8.45, "asymmetry": 0.17, "Vzz_axis": "at 82° to its shortest bond (to Ca)", "isotope": "79Br", "quadrupole_coupling_size_MHz": 63.1, "highest_NQR_line_MHz": 31.7}, "Br2": {"Vzz_1e21_V_per_m2": 19.1, "asymmetry": 0.25, "Vzz_axis": "towards a neighbouring Cd", "isotope": "79Br", "quadrupole_coupling_size_MHz": 142, "highest_NQR_line_MHz": 71.9}, "Br3": {"Vzz_1e21_V_per_m2": 19.7, "asymmetry": 0.15, "Vzz_axis": "towards a neighbouring Cd", "isotope": "79Br", "quadrupole_coupling_size_MHz": 147, "highest_NQR_line_MHz": 74.0}}}, "structure": {"cell": {"a": 9.311, "b": 12.475, "c": 10.175, "beta": 111.78}, "sites": [["Tl", "4e", 0, 0.3482, 0.25], ["Ca", "4a", 0, 0, 0], ["Cd", "4e", 0, 0.678, 0.25], ["Br", "4e", 0, 0.0918, 0.25], ["Br", "8f", 0.131, 0.2078, 0.6124], ["Br", "8f", 0.184, 0.4358, 0.9618]], "relaxed_in": "r²SCAN+rVV10", "starting_structure": "a calculated one from the Alexandria database"}, "ground_state": {"method": "r²SCAN+rVV10", "program": "dft", "energy_above_hull_meV_per_atom": 64, "magnetic_order": "none"}, "notes_on_the_results": {"notes": ["By Löwdin's projections, Br1's p orbital along the axis of Vzz holds 1.90 electrons, and the two across it 1.80 each on average; Br2's p orbital along the axis of Vzz holds 1.77 electrons, and the two across it 1.88 each on average; Br3's p orbital along the axis of Vzz holds 1.78 electrons, and the two across it 1.89 each on average. These counts move charge from anions to cations, so they compare only between sites with like neighbours, and to about 0.03 electron. In our tests an imbalance of under 0.2 electron followed the gradient poorly."]}, "run_times": {"this_property": ["r²SCAN+rVV10 single point with electric field gradients (16 atoms, 84 k-points): 19 s on 16 vCPUs (Intel Xeon).", "r²SCAN+rVV10 single point (16 atoms, 84 k-points): 20 s on 16 vCPUs (Intel Xeon).", "Together these used 10 vCPU-minutes."]}}